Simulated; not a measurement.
{"formula": "Y2CuAg", "space_group": "P4/mmm", "property": "Bader charges", "method": {"name": "r²SCAN, with Bader's analysis of the density", "program": "our DFT code", "known_error": "In our tests on over 100 crystals, our DFT code's and VASP's mean charges of an element differed by 0.01 e in the median, and by about 0.3 e at most, in perchlorates, where our DFT code's match a calculation with all the electrons."}, "notes": ["A Bader charge is not an oxidation state: in a salt it's usually smaller, and in an alloy it also counts how the atoms share the space.", "Our own script averages the atoms' charges, and gives any maximum of the density on a bond between two like atoms of a non-metal or metalloid to those atoms.", "Electrons between the atoms, as in an electride, count as an atom's unless the density has a maximum there."], "caution": "The crystal's structure or ground state is in some doubt; see the notes after the results.", "values": {"mean_charges_e": {"Y": 1.55, "Cu": -1.47, "Ag": -1.63}, "mean_basin_volumes_Å3": {"Y": 17.0, "Cu": 26.2, "Ag": 29.3}}, "structure": {"cell": {"a": 5.02, "c": 3.554}, "sites": [["Y", "2e", 0, 0.5, 0.5], ["Cu", "1a", 0, 0, 0], ["Ag", "1c", 0.5, 0.5, 0]], "relaxed_in": "r²SCAN", "starting_structure": "a calculated one from the Alexandria database"}, "ground_state": {"method": "r²SCAN", "program": "our DFT code", "energy_above_hull_meV_per_atom": 29, "magnetic_order": "none"}, "notes_on_the_results": {"notes": ["The remaining notes are on the crystal's structure and ground state.", "Another structure of this formula, one built by analogy with a form of Tb₂CuAg, in space group P4/mmm too but with its atoms arranged differently, lies 18 meV per atom below the crystal."]}, "run_times": {"this_property": ["Our DFT code, r²SCAN single point with Bader charges (4 atoms, 2,420 k-points): 27 s on 4 vCPUs (Intel Xeon)."]}}